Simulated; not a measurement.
{"formula": "La2InGa4Al3", "space_group": "P-4m2", "property": "optical response and colour of a metal", "method": {"name": "r²SCAN", "program": "dft", "known_error": "In our tests on 21 metals, its reflectance near 633 nm missed the measured one by 4 percentage points in the median, but by 19 to 28 in copper, TiN and AuAl₂, and in an earlier test by 38 in VN."}, "notes": ["The spectrum is that of independent particles, without local fields or spin–orbit coupling. The free electrons' damping isn't calculated, but taken as 0.1 eV. The transitions between bands are smeared by 0.1 eV, and their lifetimes, which would smooth peaks and dips, are left out.", "A reflectance is a flat surface's at normal incidence, and the colour is that of its mirror reflection in daylight. They and ε are means over polarisations. The film is free-standing and has that mean ε, and the sunlight is AM1.5G. The sphere is far smaller than the wavelength, and a value for a range is a mean over photon energy. The dip is the lowest clear local minimum from 390 to 750 nm, and its place is only rough.", "r²SCAN misplaces the f levels of La, so the transitions from or to them are unreliable.", "The lowest plasmon is taken as the first energy at which ε₁ rises through zero with an ε₂ under 2, or under 5 if that zero is sharp. The strongest peak of energy loss can lie far higher. Over 8 eV ε₁ often grazes zero, so the plasmon can be many eV wide, and another zero could have counted. Its energy hasn't been tested against measurement."], "values": {"unscreened_plasma_energy_of_free_electrons_eV": 4.19, "least_unscreened_plasma_energy_over_polarisations_eV": 2.89, "polarisation_of_plasmon_and_onset": "across c", "lowest_plasmon_eV": 13.17, "interband_onset_eV": null, "reflectance_percent": {"450 nm": 63, "550 nm": 62, "633 nm": 62, "650 nm": 62}, "permittivity_at_633_nm": {"ε1": -4.5, "ε2": 28}, "dip_in_reflectance": {"wavelength_nm": 520, "reflectance_percent": 61}, "interband_ε2": {"0.5 eV": 85, "0.75 eV": 68, "1 eV": 46, "1.25 eV": 39, "1.5 eV": 37, "2 eV": 28, "3 eV": 20, "5 eV": 6.3}, "plasmonic_quality_−ε1/ε2_at_633_nm": 0.16, "colour_CIELAB": {"L*": 83, "a*": 1, "b*": -1, "C*": 1}, "sunlight_absorbed_by_an_opaque_piece_percent": 34, "daylight_through_a_10_nm_film_percent": 16, "width_of_hyperbolic_range_eV": 0.0, "absorption_of_a_small_sphere_in_water_um2_per_um3": {"400 to 700 nm": 11, "700 to 1350 nm": 3.7}, "mean_interband_ε2_from_800_to_2500_nm": 53}, "structure": {"cell": {"a": 4.526, "c": 10.493}, "sites": [["La", "2g", 0, 0.5, 0.2631], ["In", "1a", 0, 0, 0], ["Ga", "1c", 0.5, 0.5, 0.5], ["Ga", "1d", 0, 0, 0.5], ["Ga", "2g", 0, 0.5, 0.8576], ["Al", "1b", 0.5, 0.5, 0], ["Al", "2g", 0, 0.5, 0.6199]], "relaxed_in": "r²SCAN", "starting_structure": "a calculated one from the Alexandria database"}, "ground_state": {"method": "r²SCAN", "program": "dft", "energy_above_hull_meV_per_atom": 64, "magnetic_order": "none"}, "notes_on_the_results": {"notes": ["The free electrons' plasma energy is 4.19 eV (4.7 across c and 2.9 along c). The plasmon is given for light polarised across c, where the crystal conducts best. With the transitions between bands, the lowest plasmon lies at 13.17 eV, where that polarisation's ε₁ rises through zero and ε₂, with the free electrons' part, is 0.15.", "For light polarised across c, the ε₂ of the transitions between bands is already over 1 at 0.3 eV, the lowest energy that is looked at, so no onset is given. A clear window, in which it stays under 1 just above the plasmon, is looked for only where the plasmon lies under 5 eV.", "At 633 nm, by axis, ε is −7.0 + 28i across c and 0.29 + 27i along c. Depending on the polarisation, it reflects 64% across c and 58% along c, a contrast of 6 points.", "The absorption of a small sphere of it in water has no strong, clear peak between 0.5 and 5 eV, but rises to 73 μm² per μm³ by 5 eV. The sphere's plasmon needs ε₁ near −3.5 and a small ε₂.", "From 0.34 eV to 1.68 eV, ε₁ is negative for one polarisation and positive for another, and that is the widest of several such stretches. But to count as hyperbolic it has to be larger in size than ε₂ in both, and no such range is 0.05 eV wide. Within that stretch it comes nearest at 0.76 eV, where ε is −25 + 81i across c and 14 + 54i along c."]}, "run_times": {"this_property": ["r²SCAN single point with independent-particle optics (10 atoms, 294 k-points, 147-point k-mesh for the optics, 136 bands, k·p interpolation between the k-points): 59 s on 4 vCPUs (AMD EPYC)."]}}